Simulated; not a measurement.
{"formula": "Cu3TiO4", "space_group": "P2/m", "property": "surface energy and band edges", "of": {"face": "(1 1 -1)", "termination": "O, with O at 0.11 Å and Cu3Ti at 0.64 Å beneath it as cut"}, "method": {"name": "r²SCAN+U (U = 1.4 eV on Ti) on a slab", "program": "dft", "known_error": "Magnets with a gap are untested, and on ten faces of other crystals ionisation energies were on average 0.8 eV too low in r²SCAN and 0.4 eV off in HSE06, and up to 1.7 and 1.1 too low. No slab in those tests had a U."}, "notes": ["The slab was started in the crystal's magnetic order, and no other was tried at the face.", "The band edges are the crystal's own, and leave out the face's states in the gap.", "The moments are sizes, for each element's outermost atoms, however deep those lie. Each is within a sphere whose radius is about 0.4 of its atom's shortest bond, so a change in that bond at the face changes the value by that alone.", "The cut breaks 5.4 Cu–O (2.00 to 2.01 Å) and 5.4 Ti–O (1.93 to 1.95 Å) bonds per nm², for the two new faces together.", "With a U, the d or f electrons at a face may have several states, and no other was sought.", "The slab is bare and stoichiometric. A learned potential (PET-OMat) chose its cut and starting positions, from which r²SCAN+U relaxed it, with its middle held. A reconstruction may have been missed.", "The remaining notes are on the crystal's structure and ground state.", "r²SCAN binds monovalent Cu in oxides too weakly against divalent Cu and the metal, by about 0.1 eV for each Cu atom in our test against measurement. So it makes Cu₂O unstable against CuO and Cu, though the real one is stable.", "r²SCAN+U can choose the wrong magnetic order, or give one to a crystal that really has none."], "caution": "Some of these results are doubtful; see the notes after them.", "values": {"surface_energy_J_per_m2": 0.71, "ionisation_energy_eV": 4.99, "electron_affinity_eV": 4.31, "gap_at_face_eV": 0.55, "empty_surface_states_below_conduction_bottom_eV": 0.13, "tensile_surface_stress_averaged_over_directions_N_per_m": 2.6, "outer_atoms_move_out_from_slab_middle_A": {"O": -0.16}, "moment_within_spheres_of_topmost_atoms_μB": {"Cu": {"least": 0.01, "greatest": 0.6}}, "their_moment_within_spheres_in_the_crystal_μB": {"Cu": {"least": 0, "greatest": 0.63}}}, "structure": {"cell": {"a": 5.469, "b": 2.961, "c": 5.986, "beta": 108.76}, "sites": [["Cu", "1a", 0, 0, 0], ["Cu", "1e", 0.5, 0.5, 0], ["Cu", "1f", 0, 0.5, 0.5], ["Ti", "1g", 0.5, 0, 0.5], ["O", "2m", 0.1144, 0, 0.3295], ["O", "2n", 0.449, 0.5, 0.69]], "relaxed_in": "r²SCAN+U (U = 1.4 eV on Ti)", "starting_structure": "a calculated one from the Alexandria database", "slab": {"atoms": 256, "thickness_A": 19.9, "surface_cell": {"a": 11.83, "b": 12.45, "gamma": 90.0}}}, "ground_state": {"method": "r²SCAN+U", "program": "dft", "energy_above_hull_meV_per_atom": 57, "magnetic_order": "antiferromagnetic"}, "notes_on_the_results": {"notes": ["Those differ slightly, which adds to the error of any difference between the runs, and can by itself fail a check.", "HSE06 wasn't run on this slab, and so gives no band edges, but it gives the crystal a gap of 2.11 eV.", "The remaining notes are on the crystal's structure and ground state.", "Another structure of this formula, one from the Materials Project in space group Pnnm, lies 21 meV per atom below the crystal.", "In its magnetic order, a distortion shifts atoms by up to 0.04 Å, which is averaged out in the structure that is given.", "The crystal has moments on Cu, which has no U, and in our tests on such compounds the gap in r²SCAN+U was typically a third of HSE06's."]}, "run_times": {"this_property": ["The learned potential PET-OMat, first guess at the structure, which DFT may not use (32 atoms): 10 s on 4 vCPUs (AMD EPYC).", "The learned potential PET-OMat, screening and relaxations of candidate slabs, 8 runs: from 9 s (at most 96 atoms) to 11 min (at most 172 atoms, 8 faces) on 16 vCPUs, summing to 28 min.", "r²SCAN+U single point, with its SCF unconverged (96 atoms, 16 k-points, spin-polarised, cell with vacuum): 37 min on 32 vCPUs (AMD EPYC).", "r²SCAN+U single point, out of memory (96 atoms, 16 k-points, spin-polarised, cell with vacuum): 20 s on 32 vCPUs (AMD EPYC).", "r²SCAN+U single point (96 atoms, 16 k-points, spin-polarised, cell with vacuum): 43 min on 32 vCPUs (AMD EPYC).", "r²SCAN+U single point, 11 runs (spin-polarised): from 62 s (32 atoms, 112 k-points) to 41 min (192 atoms, 9 k-points, cell with vacuum) on 16 vCPUs (AMD EPYC), summing to 1.8 h.", "r²SCAN+U single point, 2 runs (spin-polarised, cell with vacuum): 15 min (256 atoms, 20 k-points) and 52 min (192 atoms, 30 k-points) on 32 vCPUs.", "r²SCAN+U relaxation in a fixed cell, 3 runs (160 atoms, spin-polarised, cell with vacuum): from 6.8 min (4 k-points, 9 steps) to 10 min (9 k-points, 6 steps) on 16 vCPUs (AMD EPYC), summing to 24 min.", "r²SCAN+U relaxation in a fixed cell, 2 runs (256 atoms, spin-polarised, cell with vacuum): 7.0 min (4 k-points, 7 steps) and 16 min (9 k-points, 5 steps) on 32 vCPUs (AMD EPYC).", "r²SCAN+U single point with band energies, 3 runs (spin-polarised): from 18 s (32 atoms, 24 k-points, bands at 1 k-point) to 25 min (256 atoms, 9 k-points, bands at 14 k-points, cell with vacuum) on 16 vCPUs (AMD EPYC), summing to 25 min.", "r²SCAN+U single point with band energies (256 atoms, 20 k-points, bands at 14 k-points, spin-polarised, cell with vacuum): 23 min on 32 vCPUs (AMD EPYC).", "HSE06 single point with band energies (32 atoms, 24 k-points, bands at 2 k-points, spin-polarised): 1.7 min on 32 vCPUs (Intel Xeon).", "Together these used 155 vCPU-hours.", "These runs were for 4 cuts of its faces together."]}}